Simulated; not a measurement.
{"material": "amorphous SiO₂/largely crystalline HfO₂ with an oxide layer of 75% Nb and 25% Al", "family": "dipole layers between amorphous silica and largely crystalline hafnia", "design": {"dopant": "Nb", "codopant": "Al", "share": 25}, "added_cations_1e14_per_cm2": {"Al": 1.81, "Nb": 5.44}, "method": "Learned potentials made this structure. NEP89 quenched the two films, and PET-MAD relaxed them, and then, with every mass set to 25 u, melted the middle of the stack at 5000 K, held it at 3200 K for 4.5 ps, cooled it to 1400 K in 9 ps and then to 100 K, and relaxed it. r²SCAN at 500 eV (PAW, Γ point, dipole correction) then relaxed it for up to 12 steps, towards 0.12 eV/Å. Atoms tagged 0 stayed where the potentials put them, and those tagged 2 moved as one body. The undoped stacks' and crystalline oxides' values were calculated beforehand in the DFT code, with the same PAW files. A threshold shift is the vacuum step of a blank, which is the same stack with a layer of HfO₂, less this stack's.", "check_against_measurements": "This method missed its check: for six elements, differences between mean shifts were 0.32 V off, where 0.25 was allowed and predicting no change gives 0.44. That supports a large change's direction, and not its size. The other quantities are unchecked. Measured with Al alone, in other stacks: +40 mV for each 10¹⁴/cm² (Suarez-Segovia et al., IEEE Electron Device Letters), and +0.12 V for 0.56 nm of its oxide (Zheng et al., IEEE Transactions on Electron Devices, 2022). No measured shift was compared for Nb.", "limits": "There is no silicon channel, gate metal or fixed charge, and the layer was put at the interface by hand. The potentials have no explicit long-range electrostatics. PET-MAD's energies favour large dipoles more than r²SCAN's do, so it probably exaggerates differences between layers. The slab's free faces can set its gap. The melt's height is fixed by an assumed volume for each oxide, which the added thickness mostly repeats.", "note": "This is one small glass. Its step scatters from glass to glass by 0.6 to 1.2 V, depending on the layer, so only the mean of many is a prediction. A state's shares are as the DFT code divides it among the atoms, and another division would give other shares.", "zero_of_the_shifts": "The blank only adds HfO₂ to HfO₂, which should shift nothing, yet its vacuum step lies 0.26 ± 0.05 V from that of the stack with no layer, for an unknown cause. So the zero of these shifts is unsure by about that much, and those from the blank were mostly more negative than the measured ones. This layer's mean shift is negative from the blank and positive from the stack with no layer, so the calculation doesn't show which way it moves a threshold.", "threshold_shift_of_all_cells_V": {"mean": -0.023, "standard_error": 0.067, "cells": 127, "mean_from_the_stack_with_no_layer": 0.238}, "r2SCAN": {"vacuum_step_hafnia_less_silica_eV": -1.745, "slab_gap_eV": 3.389, "highest_filled_state_shares": {"O": 0.95, "Si": 0.01, "Hf": 0.02, "Nb": 0.0, "Al": 0.01}, "lowest_empty_state_shares": {"O": 0.33, "Si": 0.0, "Hf": 0.05, "Nb": 0.62, "Al": 0.0}, "threshold_shift_V": 0.123, "largest_force_left_eV_per_angstrom": 0.195, "dopants": {"Al": {"effective_coordination_number": 3.92, "oxygen_bond_angstrom": 1.766, "share_of_its_oxygens_on_Si": 0.25, "share_of_its_oxygens_on_Hf": 0.25}, "Nb": {"effective_coordination_number": 4.37, "oxygen_bond_angstrom": 1.905, "share_of_its_oxygens_on_Si": 0.23, "share_of_its_oxygens_on_Hf": 0.46}}, "Si_O_Si_bridges": 43, "oxygens_on_one_Si": 10, "O_O_bonds": 0}, "structure_from_the_learned_potentials": {"cell_angstrom": [10.5, 10.5, 30.0], "elements": "O Si O Si O O O Si Si Si Si O O O O O O O Si O O O O O O O O Si Si O O O Si Si Si Si O O O O O Si O Si Si O O Si O O O Si Si Si O O Si O O O O O O O O O O Si Si O O Si O O O O Hf O Hf O Hf O O O O O O O Hf O O O O Hf O Hf Hf Hf Hf Hf O O O O O O O O Hf Hf O O O O O O O O Hf Hf O O Hf O Hf O O Hf O Hf O Hf O O Hf O Hf O Hf Hf O Hf O O O O O O Nb O Nb O O O O O Nb O O Al O Nb O O O Al Nb Nb O O", "tags": "11100011011101111000110011011101001011001111000111100000000100000100000112211211111112122112122122112222121111211122211212222222211211212212112211111111111111111111111111", "positions_angstrom": [[3.839, 5.958, 13.148], [4.077, 9.46, 14.034], [6.75, 2.466, 10.19], [8.991, 2.382, 6.566], [5.299, 9.043, 7.465], [9.316, 6.219, 5.48], [10.417, 8.318, 18.9], [9.507, 1.562, 11.336], [4.609, 7.704, 8.048], [0.37, 4.454, 10.636], [6.781, 2.499, 11.816], [10.32, 2.952, 11.048], [9.418, 9.768, 7.827], [3.181, 2.985, 13.09], [6.906, 5.516, 9.711], [1.598, 2.386, 17.444], [4.264, 5.118, 9.884], [3.86, 3.095, 8.353], [1.38, 1.75, 6.925], [6.755, 5.609, 5.472], [5.525, 9.718, 14.688], [4.886, 7.573, 9.62], [10.026, 8.776, 5.479], [5.055, 3.831, 6.214], [6.83, 4.045, 12.31], [8.891, 0.984, 9.943], [8.08, 2.36, 7.92], [5.494, 6.143, 10.166], [6.773, 10.194, 15.621], [8.11, 9.227, 15.683], [10.437, 7.407, 7.678], [8.205, 1.839, 12.285], [5.292, 5.45, 6.146], [2.692, 6.386, 6.497], [2.607, 0.77, 9.648], [8.342, 5.941, 9.106], [5.862, 6.501, 11.684], [9.638, 5.305, 9.89], [0.071, 2.704, 6.838], [8.96, 0.892, 5.861], [1.762, 4.261, 9.782], [3.805, 1.623, 12.416], [6.234, 6.782, 14.082], [0.581, 9.488, 11.19], [9.948, 10.167, 6.329], [8.339, 5.241, 7.665], [8.464, 3.611, 5.647], [7.574, 1.509, 9.173], [10.41, 0.314, 11.867], [1.817, 10.008, 10.29], [5.426, 1.789, 12.333], [4.161, 2.634, 6.831], [5.199, 0.071, 7.98], [8.218, 5.172, 6.046], [0.951, 0.298, 6.327], [2.693, 2.35, 6.159], [10.4, 7.28, 6.047], [2.547, 5.174, 7.59], [3.906, 0.121, 8.958], [10.153, 8.692, 10.133], [8.208, 7.57, 8.946], [5.4, 6.366, 7.513], [3.919, 6.022, 5.463], [6.625, 0.3, 8.688], [1.715, 1.569, 8.488], [3.114, 1.632, 10.932], [4.995, 1.237, 6.854], [9.597, 8.398, 8.677], [3.162, 4.442, 8.918], [3.12, 7.67, 7.391], [1.366, 6.71, 5.645], [5.04, 7.006, 12.977], [2.799, 10.213, 19.732], [1.647, 9.95, 24.533], [1.648, 6.452, 24.537], [7.711, 1.278, 18.83], [8.946, 4.802, 20.405], [1.646, 2.95, 24.534], [9.653, 8.35, 16.555], [4.791, 4.322, 18.616], [0.959, 10.031, 19.055], [7.902, 6.659, 20.387], [2.684, 2.754, 20.36], [10.269, 4.716, 18.821], [1.218, 7.252, 16.998], [4.052, 4.702, 22.524], [3.176, 3.771, 15.919], [9.302, 4.708, 22.522], [2.798, 8.201, 24.109], [7.953, 8.652, 18.601], [10.419, 3.057, 20.897], [9.306, 8.2, 22.524], [0.029, 1.297, 19.096], [2.795, 1.2, 24.106], [6.573, 1.203, 22.72], [6.497, 2.951, 19.022], [0.212, 9.95, 23.004], [5.463, 6.452, 23.008], [0.906, 6.473, 18.837], [9.017, 8.346, 20.433], [9.299, 1.207, 22.521], [1.327, 4.702, 22.719], [9.339, 9.954, 24.472], [9.337, 2.954, 24.473], [6.198, 6.048, 16.8], [9.34, 6.452, 24.479], [3.005, 8.688, 14.97], [5.131, 9.896, 20.852], [6.511, 10.093, 18.997], [7.27, 6.697, 18.31], [6.577, 4.703, 22.718], [10.453, 6.476, 20.801], [7.9, 3.011, 20.648], [8.963, 6.661, 17.327], [4.049, 1.202, 22.523], [6.9, 6.452, 24.536], [4.09, 9.953, 24.481], [2.522, 7.61, 19.644], [1.083, 3.199, 19.174], [8.044, 1.202, 24.105], [3.705, 6.182, 16.259], [4.09, 6.449, 24.477], [8.049, 8.201, 24.108], [1.332, 8.201, 22.718], [2.795, 4.7, 24.108], [6.896, 2.954, 24.535], [6.58, 8.2, 22.719], [5.459, 2.953, 23.007], [6.898, 9.95, 24.534], [3.947, 1.188, 20.44], [0.011, 9.943, 20.87], [5.46, 9.951, 23.008], [5.218, 3.018, 20.865], [7.908, 10.045, 20.711], [0.21, 2.952, 23.004], [4.772, 6.402, 20.857], [8.047, 4.702, 24.107], [1.324, 1.201, 22.717], [8.99, 1.309, 20.447], [0.212, 6.453, 23.008], [6.327, 3.189, 16.966], [3.877, 4.55, 20.369], [4.054, 8.207, 22.526], [4.086, 2.951, 24.476], [7.915, 4.144, 14.919], [0.333, 10.09, 17.024], [0.7, 1.624, 14.707], [1.681, 5.958, 14.448], [7.336, 5.271, 13.646], [10.316, 7.752, 14.766], [0.31, 6.751, 13.271], [0.727, 5.339, 11.949], [2.241, 4.992, 19.292], [4.45, 8.473, 12.778], [5.212, 4.404, 14.68], [0.866, 8.304, 12.286], [3.282, 4.455, 14.234], [7.182, 1.172, 15.144], [8.958, 6.1, 13.137], [2.394, 7.2, 15.685], [7.509, 4.745, 18.915], [4.906, 4.748, 16.628], [5.386, 8.116, 18.972], [9.189, 2.39, 16.641], [6.157, 10.125, 17.111], [7.626, 2.653, 15.882], [0.29, 1.502, 16.373], [4.135, 8.148, 20.32], [5.169, 1.289, 18.957], [3.485, 0.322, 13.324]]}, "structure_after_r2SCAN": {"cell_angstrom": [10.5, 10.5, 30.0], "elements": "O Si O Si O O O Si Si Si Si O O O O O O O Si O O O O O O O O Si Si O O O Si Si Si Si O O O O O Si O Si Si O O Si O O O Si Si Si O O Si O O O O O O O O O O Si Si O O Si O O O O Hf O Hf O Hf O O O O O O O Hf O O O O Hf O Hf Hf Hf Hf Hf O O O O O O O O Hf Hf O O O O O O O O Hf Hf O O Hf O Hf O O Hf O Hf O Hf O O Hf O Hf O Hf Hf O Hf O O O O O O Nb O Nb O O O O O Nb O O Al O Nb O O O Al Nb Nb O O", "tags": "11100011011101111000110011011101001011001111000111100000000100000100000112211211111112122112122122112222121111211122211212222222211211212212112211111111111111111111111111", "positions_angstrom": [[3.575, 6.416, 13.147], [3.971, 9.774, 13.957], [6.754, 2.52, 10.178], [8.991, 2.382, 6.566], [5.299, 9.043, 7.465], [9.316, 6.219, 5.48], [9.872, 9.068, 18.758], [9.489, 1.643, 11.345], [4.609, 7.704, 8.048], [0.373, 4.524, 10.678], [6.767, 2.609, 11.811], [10.324, 3.02, 11.072], [9.418, 9.768, 7.827], [3.216, 3.298, 12.916], [6.916, 5.571, 9.786], [1.224, 3.318, 17.364], [4.275, 5.11, 9.877], [3.86, 3.095, 8.353], [1.38, 1.75, 6.925], [6.755, 5.609, 5.472], [5.384, 10.078, 14.669], [4.88, 7.578, 9.623], [10.026, 8.776, 5.479], [5.055, 3.831, 6.214], [6.78, 4.149, 12.311], [8.885, 1.034, 9.96], [8.08, 2.36, 7.92], [5.471, 6.153, 10.182], [6.542, 10.8, 15.559], [7.948, 9.934, 15.681], [10.437, 7.407, 7.678], [8.182, 1.931, 12.282], [5.292, 5.45, 6.146], [2.692, 6.386, 6.497], [2.625, 0.816, 9.641], [8.342, 5.941, 9.106], [5.69, 6.52, 11.743], [9.647, 5.339, 9.89], [0.071, 2.704, 6.838], [8.96, 0.892, 5.861], [1.77, 4.33, 9.824], [3.772, 1.866, 12.343], [6.119, 7.178, 13.986], [0.562, 9.582, 11.17], [9.948, 10.167, 6.329], [8.339, 5.241, 7.665], [8.464, 3.611, 5.647], [7.561, 1.527, 9.18], [10.382, 0.384, 11.876], [1.826, 10.084, 10.318], [5.392, 1.906, 12.287], [4.161, 2.634, 6.831], [5.199, 0.071, 7.98], [8.218, 5.172, 6.046], [0.951, 0.298, 6.327], [2.693, 2.35, 6.159], [10.4, 7.28, 6.047], [2.547, 5.174, 7.59], [3.906, 0.121, 8.958], [10.156, 8.746, 10.121], [8.208, 7.57, 8.946], [5.4, 6.366, 7.513], [3.919, 6.022, 5.463], [6.625, 0.3, 8.688], [1.715, 1.569, 8.488], [3.114, 1.768, 10.856], [4.995, 1.237, 6.854], [9.597, 8.398, 8.677], [3.162, 4.442, 8.918], [3.12, 7.67, 7.391], [1.366, 6.71, 5.645], [4.882, 7.325, 12.926], [2.437, 11.021, 19.802], [1.202, 10.748, 24.504], [1.202, 7.251, 24.508], [7.383, 1.996, 18.794], [8.575, 5.504, 20.383], [1.2, 3.748, 24.504], [9.543, 8.983, 16.34], [4.488, 5.018, 18.567], [0.629, 10.63, 19.048], [7.512, 7.295, 20.32], [2.339, 3.574, 20.303], [9.906, 5.466, 18.807], [0.932, 7.904, 16.925], [3.607, 5.501, 22.495], [3.042, 4.126, 15.74], [8.856, 5.506, 22.493], [2.352, 8.999, 24.08], [7.319, 9.217, 18.707], [10.039, 3.808, 20.858], [8.86, 8.998, 22.495], [-0.21, 1.991, 19.059], [2.349, 1.999, 24.077], [6.127, 2.001, 22.691], [6.164, 3.655, 19.022], [-0.234, 10.749, 22.975], [5.017, 7.25, 22.979], [0.482, 7.243, 18.812], [8.552, 9.052, 20.39], [8.853, 2.005, 22.492], [0.882, 5.501, 22.69], [8.893, 10.753, 24.443], [8.891, 3.753, 24.444], [5.873, 6.673, 16.679], [8.894, 7.25, 24.45], [2.89, 8.973, 14.856], [4.737, 10.691, 20.853], [6.111, 10.839, 18.955], [7.032, 7.285, 18.132], [6.131, 5.502, 22.689], [10.04, 7.268, 20.768], [7.537, 3.717, 20.631], [8.696, 7.398, 17.19], [3.603, 2.0, 22.494], [6.454, 7.25, 24.507], [3.644, 10.751, 24.452], [1.834, 8.649, 19.602], [0.733, 3.968, 19.149], [7.598, 2.001, 24.076], [3.33, 6.58, 16.375], [3.644, 7.248, 24.448], [7.603, 9.0, 24.079], [0.886, 9.0, 22.688], [2.349, 5.498, 24.078], [6.45, 3.752, 24.506], [6.134, 8.999, 22.69], [5.013, 3.752, 22.978], [6.452, 10.749, 24.505], [3.592, 2.014, 20.424], [-0.41, 10.661, 20.822], [5.014, 10.749, 22.979], [4.851, 3.804, 20.843], [7.517, 10.803, 20.655], [-0.236, 3.751, 22.975], [4.246, 7.274, 20.746], [7.601, 5.501, 24.078], [0.878, 2.0, 22.688], [8.674, 2.012, 20.379], [-0.234, 7.251, 22.979], [6.056, 3.775, 16.947], [3.541, 5.375, 20.29], [3.608, 9.006, 22.497], [3.64, 3.75, 24.447], [7.669, 4.665, 14.919], [0.222, 10.764, 16.954], [0.531, 2.382, 14.681], [1.437, 6.279, 14.497], [7.122, 5.599, 13.498], [10.058, 8.121, 14.608], [0.138, 6.954, 13.233], [0.665, 5.438, 12.008], [1.874, 5.842, 19.301], [4.41, 8.829, 12.672], [5.005, 4.91, 14.583], [0.872, 8.409, 12.265], [3.088, 4.773, 14.067], [6.827, 1.78, 14.996], [8.789, 6.358, 12.987], [2.132, 7.604, 15.648], [7.242, 5.389, 18.801], [4.659, 5.285, 16.539], [4.604, 9.123, 18.819], [8.894, 2.862, 16.561], [5.919, 10.877, 17.04], [7.325, 3.181, 15.857], [0.091, 2.197, 16.339], [3.569, 9.075, 20.257], [4.805, 2.035, 18.922], [3.342, 0.636, 13.299]]}, "run_times": ["melt and quench of 2 cells with the learned potential PET-MAD, 64 runs (170 atoms): 2,141 to 6,332 s each on 4 vCPUs (AMD EPYC, Intel Xeon).", "r²SCAN relaxation, 128 runs (170 atoms): 119 to 1,205 s each on 16 vCPUs (AMD EPYC, Intel Xeon).", "HSE06 single point, 4 runs (170 atoms): 407 to 812 s each on 16 vCPUs (AMD EPYC)."]}